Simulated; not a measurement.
{"material": "amorphous As₃₂Se₆₈", "nominal_atomic_percent": {"As": 32.0, "Se": 68.0}, "how_its_cells_were_made": "A learned potential (a NEP) cooled 6 melts of about 100 atoms (starting temperature 1200 K) at 0.7 K/ps, under 0.3 GPa, and another, PET-MAD, annealed them. VASP, in r²SCAN+rVV10 without spin, then relaxed each glass's atoms and volume at 0 K. The melts were cooled under a load, which was chosen to bring six trial glasses near their measured densities. So fast a quench leaves more disorder than a real glass has, and the composition may really crystallise or unmix.", "cells": 6, "density": {"method": "The volume that VASP's r²SCAN+rVV10 gave after the learned potential's quench.", "known_error": "It was about 4% under the measured density in 32 chalcogenide glasses and films.", "g_per_cm3": 4.35}, "thermal_conductivity": {"method": "Calculated by the harmonic theory of Allen and Feldman, in r²SCAN+rVV10 without spin, by our plane-wave PAW DFT code. That relaxed each cell's atoms again at its volume, to 0.003 eV/Å, and found its force constants by perturbation theory, at 300 eV and Γ. They were interpolated to 4×4×4 wavevectors, with the long-ranged forces of the Born charges. Those forces are left out in cell 2, where the filled and empty levels at that k-point, which may be a defect's, lie within 0.5 eV, and the levels there are smeared by 0.05 eV. A mode's diffusivity sums its couplings to the others by the heat flux, and we gave that sum's delta function a Gaussian's standard deviation of 0.36 to 0.37 meV, which is four spacings of the lower half of the modes. The modes have Bose–Einstein statistics, and the structure is frozen at every temperature. Anharmonicity, the long free paths of sound waves, any electrons' heat and a film's interfaces are left out.", "known_error": "It usually reads low, and it failed its check on changes. For about 35 chalcogenide glasses and films at room temperature, it gave a median of about 0.75 of the measured value, and 0.6 to 1.15 for eight in ten. Most bulk selenides read about 0.7, as did Ge₂Sb₂Te₅, the best-measured film, while one laboratory's films and two Te-rich glasses mostly read high. It followed the changes among bulk Ge–Ga–Se glasses, but among like tellurides it did worse than assuming none. Other temperatures are unchecked, and many such glasses soften or crystallise below 600 K.", "numerical_tests": "In tests on about ten chalcogenide cells, another k-point moved the value at 300 K by up to 4%, and the recommended 500 eV by about 1% at most. Leaving out the Born charges' forces lowered it by 2 to 6%. VASP's force constants, with our own sum, gave 7% more in one cell. Twice the atoms moved GeSe₂'s by −1 ± 3%.", "cautions": ["Some of these results are doubtful; see the notes after them."], "at_300_k_w_per_m_k": 0.15, "its_standard_error_over_the_cells": 0.004, "by_cell_at_300_k_w_per_m_k": {"1": 0.145, "2": 0.142, "3": 0.149, "4": 0.168, "5": 0.14, "6": 0.153}, "thermal_diffusivity_at_300_k_mm2_per_s": 0.113, "by_temperature_w_per_m_k": {"100 K": 0.135, "150 K": 0.143, "200 K": 0.147, "250 K": 0.148, "300 K": 0.15, "400 K": 0.151, "500 K": 0.151, "600 K": 0.151}, "notes_on_the_results": {"cautions": ["In cells 4 and 6, some interpolated modes away from Γ are imaginary, and are left out."]}}, "minimum_thermal_conductivity": {"method": "Cahill and Pohl's formula, for comparison, with the speeds of sound from Voigt's averages of VASP's r²SCAN+rVV10 elastic constants. For those a learned potential proposed how the ions follow a strain.", "known_error": "It reads high. For about 35 chalcogenides, the value at 300 K was a median 1.3 times the measured one, and 1.1 to 2.1 for eight in ten. Such cells' Young's moduli average about 14% under the measured ones, so the speeds are probably a little low.", "longitudinal_and_transverse_speeds_km_per_s": [2.11, 1.1], "at_300_k_w_per_m_k": 0.25, "at_high_temperature_w_per_m_k": 0.25}, "thermodynamics": {"method": "Our harmonic sums over the same r²SCAN+rVV10 modes of our DFT code, at constant volume.", "known_error": "They weren't checked against measurements. They leave out anharmonicity, expansion, the glass transition and the configurational entropy.", "heat_capacity_j_per_g_k": {"100 K": 0.227, "150 K": 0.268, "200 K": 0.289, "250 K": 0.299, "300 K": 0.306, "400 K": 0.312, "500 K": 0.315, "600 K": 0.317}, "vibrational_entropy_at_300_k_j_per_k_and_mole_of_atoms": 42.6, "zero_point_energy_mev_per_atom": 25.7}, "vibrations": {"method": "Our sums over the same harmonic r²SCAN+rVV10 modes and Allen–Feldman diffusivities of our DFT code, with the cells pooled. A participation ratio is 1 where all atoms share a mode's energy equally.", "known_error": "They weren't checked against measurements. In four cells of various glasses, VASP's wavenumbers agreed within about 5 cm⁻¹ (root mean square). So small a cell describes the lowest band poorly, and overstates a localised mode's participation ratio.", "columns": ["per cent of the modes", "their mean diffusivity in mm²/s", "per cent of the conductivity at 300 K", "their mean participation ratio at Γ", "per cent of the infrared intensity at Γ, by the Born charges of cells 1, 3, 4, 5 and 6"], "by_wavenumber_per_cm": {"0 to 20": [3.4, 0.422, 13.3, 0.45, 0.4], "20 to 40": [10.0, 0.265, 24.7, 0.5, 1.4], "40 to 60": [11.0, 0.195, 20.1, 0.48, 2.1], "60 to 80": [10.5, 0.142, 13.8, 0.45, 2.6], "80 to 100": [9.8, 0.107, 9.7, 0.41, 3.7], "100 to 120": [8.7, 0.078, 6.2, 0.37, 3.5], "120 to 140": [5.8, 0.045, 2.3, 0.24, 3.5], "140 to 160": [2.3, 0.013, 0.3, 0.11, 2.7], "160 to 180": [0.4, 0.016, 0.1, 0.05, 2.0], "180 to 200": [1.8, 0.021, 0.3, 0.07, 11.6], "200 to 220": [6.0, 0.033, 1.7, 0.16, 28.3], "220 to 240": [9.9, 0.04, 3.3, 0.23, 20.8], "240 to 260": [9.7, 0.03, 2.4, 0.23, 8.4], "260 to 280": [9.0, 0.023, 1.7, 0.16, 7.1], "280 to 300": [1.3, 0.008, 0.1, 0.07, 1.4], "300 to 320": [0.2, 0.0, 0.0, 0.02, 0.4]}}, "dielectric_response": {"method": "Perturbation theory in r²SCAN+rVV10 by our DFT code, on one shifted k-point, with the ions' part from the harmonic modes at Γ. One soft mode can dominate that part in a cell, so these are medians over cells 1, 3, 4, 5 and 6.", "known_error": "These weren't checked against measurements, and defect levels in a quenched cell's gap can inflate them. In 99 chalcogenide cells the electronic constant was a median 6% above that of a method in VASP, and the static one 9%. In cell 6, the program warned that the k-points may be too few for this response.", "electronic_dielectric_constant": 8.2, "static_dielectric_constant": 11.3, "mean_born_charges_e": {"As": 1.75, "Se": -0.82}}, "run_times": ["r²SCAN+rVV10 relaxation, perturbation theory with a field and Allen–Feldman sums in our DFT code, 5 runs (100 atoms): 1,026 to 1,346 s each on 16 vCPUs (AMD EPYC).", "r²SCAN+rVV10 relaxation, perturbation theory and Allen–Feldman sums in our DFT code (100 atoms): 905 s on 16 vCPUs (AMD EPYC)."]}